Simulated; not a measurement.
{"formula": "Ta2Ni9Cu", "space_group": "P4/mmm", "property": "magnetic ground state among collinear orders", "method": {"name": "r²SCAN", "program": "dft", "known_error": "On metals of V to Ni other than oxides and halides in our tests, it told rightly whether a magnet has a net moment or is an antiferromagnet in 82 of 96, made strong magnets' net moments 14% too large on average, and gave moments to 13 of 22 that have no magnetic order. Its competing phases and elements may have used any of our builds. Put on one zero, their energies agreed within 0.13 meV per atom in nine of ten, but about one magnetic run in fifty ended in another state."}, "notes": ["The moments are spins alone, and a site's is that within a sphere whose radius is about 0.4 of its atom's shortest bond.", "A label such as Ni1 counts that element's sites, in the structure's order.", "The values with spin–orbit coupling rest on a further run, with no atom moved and the spins started along c. All the others leave it out.", "Moments that are too large can reverse the polarisation's sign, as they do in iron.", "In our tests r²SCAN made most magnetic metals' net moments too large, a few by over half. A weak moment can be several times too large, and even a large one may not be real."], "caution": "Some of these results are doubtful; see the notes after them.", "structure": {"cell": {"a": 3.605, "c": 10.676}, "sites": [["Ta", "2g", 0, 0, 0.3228], ["Ni", "1c", 0.5, 0.5, 0], ["Ni", "2e", 0, 0.5, 0.5], ["Ni", "2h", 0.5, 0.5, 0.3325], ["Ni", "4i", 0, 0.5, 0.1617], ["Cu", "1a", 0, 0, 0]], "relaxed_in": "r²SCAN", "starting_structure": "a calculated one from the Alexandria database"}, "values": {"magnetic_order": "ferromagnetic", "kind_of_order_is_decided_in_this_method": false, "net_moment_μB_per_formula_unit": 0.44, "magnetisation_T": 0.037, "site_moments_μB": {"Ni1": 0.31, "Ni4": 0.04, "Cu": 0.05}, "spin_polarisation_at_fermi_level_percent": -55, "with_spin_orbit": {"sizes_of_spin_moments_μB": {"Ni": {"from": 0.0, "to": 0.28}}, "net_spin_moment_μB_per_formula_unit": 0.41}, "without_it_on_the_same_k_points": {"sizes_of_spin_moments_μB": {"Ni": {"from": 0.0, "to": 0.31}}, "net_spin_moment_μB_per_formula_unit": 0.46}, "list_of_orders": [{"order": "spins opposed in all of the Ni1–Ni1 pairs at 3.61 Å and none at 10.68 Å", "energy_meV_per_magnetic_atom": -1.4}, {"order": "spins opposed in all of the Ni1–Ni1 pairs at 3.61 Å and all at 10.68 Å", "energy_meV_per_magnetic_atom": -1.3}, {"order": "parallel spins", "energy_meV_per_magnetic_atom": 0}, {"order": "spins opposed in none of the Ni1–Ni1 pairs at 3.61 Å and all at 10.68 Å (0.2 μB on Ni)", "energy_meV_per_magnetic_atom": 0.5}]}, "ground_state": {"method": "r²SCAN", "program": "dft", "energy_above_hull_meV_per_atom": 14}, "notes_on_the_results": {"notes": ["By their coarse meshes of k-points, the list's energies can be several meV off.", "The polarisation is averaged over about 0.1 eV, and is negative since it favours the minority spin.", "The magnetic order is undecided, since the lowest states are too close to rank with confidence. One of them has opposed spins and no net moment, and the values are for another. DFT often gives a metal weak moments that the real one lacks, so this one's may not be real.", "No state is clearly lower than this one, of those found from seven collinear starts. The list's distances and energies, per magnetic atom, are from rougher runs with fewer k-points, on the structure relaxed from parallel spins. With the full k-points, and relaxed only where that promised a gain, the best other state lies 0.2 meV per magnetic atom lower. That is so slight that parallel spins are shown by convention. The list leaves out the state without moments, which lies at +0.9. The atoms that count as magnetic here are 1/9 of the Ni."]}}